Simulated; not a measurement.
{"formula": "Gd2CCl2", "space_group": "P-3m1", "property": "Bader charges", "method": {"name": "r²SCAN+rVV10, with Bader's analysis of the density", "program": "our DFT code", "known_error": "In our tests on over 100 crystals, our DFT code's and VASP's mean charges of an element differed by 0.01 e in the median, and by about 0.3 e at most, in perchlorates, where our DFT code's match a calculation with all the electrons."}, "notes": ["A Bader charge is not an oxidation state: in a salt it's usually smaller, and in an alloy it also counts how the atoms share the space.", "Our own script averages the atoms' charges, and gives any maximum of the density on a bond between two like atoms of a non-metal or metalloid to those atoms.", "The remaining notes are on the crystal's structure and ground state.", "r²SCAN+rVV10 can choose the wrong magnetic order, or give one to a crystal that really has none."], "caution": "The crystal's structure or ground state is in some doubt; see the notes after the results.", "structure": {"cell": {"a": 3.751, "c": 9.214}, "sites": [["Gd", "2d", "1/3", "2/3", 0.1486], ["C", "1a", 0, 0, 0], ["Cl", "2d", "1/3", "2/3", 0.6617]], "relaxed_in": "r²SCAN+rVV10", "starting_structure": "a measured one from the Crystallography Open Database"}, "values": {"mean_charges_e": {"Gd": 1.81, "C": -2.14, "Cl": -0.74}, "mean_basin_volumes_Å3": {"Gd": 16.4, "C": 19.8, "Cl": 29.7}}, "ground_state": {"method": "r²SCAN+rVV10", "program": "our DFT code", "energy_above_hull_meV_per_atom": 13, "magnetic_order": "antiferromagnetic", "kind_of_order_is_decided_in_this_method": false}, "notes_on_the_results": {"notes": ["The remaining notes are on the crystal's structure and ground state.", "The magnetic order is undecided, since the lowest states are too close to rank with confidence.", "The gap depends on the order: in r²SCAN+rVV10 and on the same k-points, another state, with a net moment of 14.0 μB per formula unit, has a gap that is 0.40 eV narrower.", "At its size, the gap in r²SCAN+rVV10 is typically 20 to 40% too narrow, by our tests, and can be under half the real one."]}, "run_times": {"this_property": ["Our DFT code, r²SCAN+rVV10 single point with Bader charges (10 atoms, 200 k-points, spin-polarised): 27 s on 16 vCPUs (AMD EPYC)."]}}